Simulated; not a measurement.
{"formula": "CoNi", "space_group": "I4_1/amd", "property": "orbital make-up of the electronic states", "method": {"name": "r²SCAN, with Löwdin's projections of the states", "program": "our DFT code", "known_error": "In our tests on 61 crystals, our DFT code and VASP agreed within 0.05 eV on a centre and 1 point on a share nine times in ten, but another choice of orbitals often changes a share by 10 to 60% of itself, and typically moves a centre by 0.1 eV, or by 0.3 for an early metal's d and 0.7 for a metal's p."}, "notes": ["Our DFT code projects the states on free atoms' orbitals, made orthogonal by Löwdin's method, and our own script averages over energy, so counts and shares are approximate.", "A shell's centre is the mean energy of the middle 80% of its filled states, over all its element's atoms, and its marks are the means around their 10% and 90% points. Its count includes its share of the bonds, so a formally empty shell has one too.", "Energies are from the Fermi level, and states are counted down to −12 eV. A shell may have gaps between its marks, so its centre is a mean and needn't be a level. Weight in a distant band can pull a mark far out, and the centre too.", "Densities of states are of both spins, and are converged to about 5%, except beside narrow peaks and in dips. Those at the Fermi level are averaged over about 0.1 eV, so beside a steep edge they take in its tail.", "The rest of the states lies in shells that aren't named, such as most elements' outer s, or in no orbital, as between the atoms. Most metals' empty p shells aren't projected on, so their neighbours' counts and shares take in part of that weight.", "The remaining notes are on the crystal's structure and ground state.", "r²SCAN puts the magnetic metals Cr, Fe and Co too low in energy beside many of their compounds, so one that has been made can seem unstable, most of all where that element is among its competing phases.", "r²SCAN can give a metal moments that are too large, or that the real one lacks, and can choose the wrong order."], "values": {"filled_shells": {"Co 3d": {"electrons_per_atom": 7.7, "centre_eV": -2.98, "lower_mark_eV": -5.0, "upper_mark_eV": -0.9}, "Ni 3d": {"electrons_per_atom": 8.8, "centre_eV": -2.4, "lower_mark_eV": -4.5, "upper_mark_eV": -0.9}}, "states_at_the_fermi_level_per_eV_per_atom": 0.76, "mean_states_per_eV_per_atom_in_ranges_from_the_fermi_level": {"−1.5 to 0 eV": 1.36, "−0.3 to 0 eV": 0.83, "0 to 0.3 eV": 0.75, "0 to 1.5 eV": 0.97}, "shares_at_the_fermi_level_percent": {"Ni 3d": 45, "Co 3d": 43, "the rest": 12}, "states_at_the_fermi_level_per_eV_per_atom_of_its_element": {"Co 3d": 0.66, "Ni 3d": 0.68}}, "structure": {"origin_choice": 2, "cell": {"a": 3.559, "c": 6.71}, "sites": [["Co", "4a", 0, 0.75, 0.125], ["Ni", "4b", 0, 0.25, 0.375]], "relaxed_in": "r²SCAN", "starting_structure": "a calculated one from the Alexandria database"}, "ground_state": {"method": "r²SCAN", "program": "our DFT code", "energy_above_hull_meV_per_atom": 17, "magnetic_order": "ferromagnetic"}, "notes_on_the_results": {"notes": ["Within 1.5 eV of the Fermi level the density of states, per eV and atom and averaged over about 0.1 eV, is highest (2.68) at −1.35 eV. Within 1.5 eV of the Fermi level it is lowest (0.34) at the upper end of that range.", "The remaining notes are on the crystal's structure and ground state.", "The crystal lies 17 meV per atom above another structure of this formula, one from our own calculations in space group Pmma."]}, "run_times": {"this_property": ["Our DFT code, r²SCAN single point with density of states (4 atoms, 11×11×11 k-mesh, 21×21×21 k-mesh for the density of states, spin-polarised): 40 s on 16 vCPUs (Intel Xeon)."]}}